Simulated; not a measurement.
{"material": "Hf₂Pd on 4H-SiC(000-1)", "family": "contacts to silicon carbide", "design": {"semiconductor": "4H-SiC", "face": "(000-1)", "contact": "Hf2Pd"}, "name": "Hf₂Pd on 4H-SiC(000-1)", "semiconductor": "4H-SiC", "semiconductor_face": "(000-1)", "contact": "Hf2Pd", "contact_structure": "relaxed from COD 1522586", "contact_space_group": "I4/mmm", "spin": "none, so any magnetic order is left out", "terminating_element": null, "segregated_element": null, "method": "Periodic cells of alternating semiconductor and contact, each with two interfaces and its own orientation of the contact, which takes the strain. The learned potential PET-MAD chose each cell's endings and arrangement. Our DFT code then relaxed all but the semiconductor's middle in r²SCAN (PAW, 480 eV). A barrier joins r²SCAN's Fermi level to the bulk's HSE06 band edges through the electrostatic potential in that middle, with spin–orbit coupling in the valence edge. It is the named face's, and the interface energy is the mean of that face's and the opposite one's. The interface energy is against the bulk semiconductor and the strained contact, whose strain energy is the learned potential's, at the chemical potentials given, which are in the middle of any range that is left free, and against the pure element for any added atoms. That with no reservoir has each cell at the potentials that favour it least, of those that the two crystals allow. A relaxation has settled once its forces are under 0.12 eV/Å and the next step promises under 0.03 eV, or once they are under 0.35 eV/Å and two steps have gained under 0.03 eV.", "check_against_measurements": {"summary": "This method failed its comparison with measurements on such contacts. Against 8 published barriers of cleanly laid or reacted contacts on bare 6H-SiC, it was 0.39 eV off (root mean square), and 0.18 eV too high on average. Seven more, on oxygen-covered 3C-SiC, were 0.71 eV too low. Over all 15, the difference between two contacts was 0.51 eV off, which is worse than the 0.41 eV of predicting none, and had the right sign in only 12 of 23 pairs that differ by 0.2 eV or more. Most compounds, and interface energies, are unchecked. The calculated gaps are 0.11 to 0.14 eV under the measured ones in Hara's thesis (Kyoto University). So these values are this method's, and aren't known to be a real contact's.", "properties": {}}, "notes": ["with one cell, the barrier is that of the arrangement found, and another search could give a different one", "on this polar face the barrier is rough, as the potential's slope in the semiconductor's middle is followed in a straight line to the face", "every interface is clean and at 0 K; the search lets the outer 3 to 4 Å of each crystal mix, which for a reactive metal can take up most or all of the contact, as that may be only 11 Å thick", "the search is short and can miss the lowest arrangement, and the barriers have no image lowering or band bending", "the k-mesh is shifted to leave out the zone's centre, so states at a band's very edge aren't sampled; a negative barrier means that the Fermi level lies in the band, and its size is rough", "VASP supplied the band edges' small steps from the k-mesh to the true extrema, and the spin–orbit shift", "the search could add or remove outer atoms, so the element that meets the contact needn't be the one that usually ends this face"], "electron_barrier_eV": 0.67, "hole_barrier_eV": 2.46, "hse06_band_gap_eV": 3.14, "interface_energy_J_per_m2": 1.2, "interface_energy_with_no_reservoir_J_per_m2": 1.58, "values_are": "means over the cells", "cells_without_a_result": 0, "barrier_standard_error_eV": 0.27, "barrier_standard_error_is": "from the 0.27 eV by which such a contact's cells usually scatter", "chemical_potentials_against_the_elements_eV": {"Si": -0.36, "C": -0.36, "Hf": -0.39, "Pd": -0.78}, "cells": [{"contact_face": "(101)", "contact_strains_percent": [-5.7, -5.9], "area_angstrom2": 65.5, "formula": "C72Hf32Pd12Si72", "electron_barrier_eV": 0.67, "hole_barrier_eV": 2.46, "interface_energy_J_per_m2": 1.2, "rough_electron_barrier_at_the_opposite_face_eV": 0.87, "k_mesh": [4, 4, 1], "largest_force_eV_per_angstrom": 0.098, "relaxation_settled": true, "thickest_mixed_layer_angstrom": 0.0, "contact_atoms": 44, "contact_atoms_over_3.6_angstrom_from_the_semiconductors": 28, "structure_from_the_learned_potential": {"lattice_angstrom": [[6.152, 0.0, 0.0], [0.0, 10.655, 0.0], [0.037, 0.757, 35.126]], "species": ["Pd", "Pd", "Pd", "Pd", "Hf", "Hf", "Hf", "Hf", "Hf", "Hf", "Hf", "Hf", "Si", "Si", "Si", "Si", "Si", "Si", "Si", "Si", "C", "C", "C", "C", "C", "C", "C", "C", "Si", "Si", "Si", "Si", "Si", "Si", "Si", "Si", "C", "C", "C", "C", "C", "C", "C", "C", "Si", "Si", "Si", "Si", "Si", "Si", "Si", "Si", "C", "C", "C", "C", "C", "C", "C", "C", "Si", "Si", "Si", "Si", "Si", "Si", "Si", "Si", "C", "C", "C", "C", "C", "C", "C", "C", "Si", "Si", "Si", "Si", "Si", "Si", "Si", "Si", "C", "C", "C", "C", "C", "C", "C", "C", "Si", "Si", "Si", "Si", "Si", "Si", "Si", "Si", "C", "C", "C", "C", "C", "C", "C", "C", "Si", "Si", "Si", "Si", "Si", "Si", "Si", "Si", "C", "C", "C", "C", "C", "C", "C", "C", "Si", "Si", "Si", "Si", "Si", "Si", "Si", "Si", "C", "C", "C", "C", "C", "C", "C", "C", "Si", "Si", "Si", "Si", "Si", "Si", "Si", "Si", "C", "C", "C", "C", "C", "C", "C", "C", "Hf", "Hf", "Hf", "Hf", "Hf", "Hf", "Hf", "Hf", "Pd", "Pd", "Pd", "Pd", "Hf", "Hf", "Hf", "Hf", "Hf", "Hf", "Hf", "Hf", "Pd", "Pd", "Pd", "Pd", "Hf", "Hf", "Hf", "Hf", "Hf", "Hf", "Hf", "Hf"], "cartesian_positions_angstrom": [[2.215, 10.101, -14.645], [5.291, 10.101, -14.645], [0.814, 4.784, -14.651], [3.89, 4.784, -14.651], [1.645, 6.256, -12.564], [4.721, 6.256, -12.564], [4.516, 0.928, -12.55], [1.44, 0.928, -12.55], [3.042, 3.519, -12.442], [6.118, 3.519, -12.442], [0.04, 8.852, -12.439], [3.115, 8.852, -12.439], [0.026, 5.342, -10.363], [3.052, 0.013, -10.359], [3.102, 5.342, -10.363], [6.128, 0.014, -10.359], [1.552, 7.98, -10.346], [4.628, 7.98, -10.346], [4.602, 2.655, -10.344], [1.526, 2.655, -10.344], [0.009, 8.884, -9.775], [3.085, 8.884, -9.774], [3.068, 3.558, -9.774], [6.143, 3.558, -9.774], [4.591, 0.886, -9.756], [4.636, 6.213, -9.757], [1.516, 0.886, -9.756], [1.561, 6.213, -9.757], [0.006, 8.882, -7.872], [3.082, 8.882, -7.872], [3.072, 3.556, -7.872], [6.148, 3.556, -7.872], [4.607, 0.89, -7.862], [1.531, 0.89, -7.862], [1.547, 6.216, -7.862], [4.623, 6.217, -7.862], [0.008, 7.107, -7.261], [3.083, 7.106, -7.261], [4.618, 9.768, -7.262], [1.535, 4.44, -7.26], [6.146, 1.78, -7.26], [1.542, 9.768, -7.261], [4.611, 4.44, -7.261], [3.07, 1.78, -7.261], [3.08, 7.106, -5.351], [4.615, 9.768, -5.352], [3.073, 1.779, -5.351], [4.613, 4.442, -5.351], [0.004, 7.106, -5.351], [1.54, 9.769, -5.351], [-0.003, 1.779, -5.35], [1.538, 4.442, -5.35], [4.617, 6.218, -4.729], [0.002, 8.881, -4.728], [4.611, 0.889, -4.729], [-0.0, 3.554, -4.728], [1.541, 6.218, -4.729], [3.077, 8.881, -4.728], [1.536, 0.89, -4.729], [3.075, 3.553, -4.728], [4.614, 6.215, -2.832], [0.0, 8.879, -2.832], [4.614, 0.888, -2.832], [0.0, 3.552, -2.832], [1.538, 6.215, -2.832], [3.076, 8.879, -2.832], [1.538, 0.888, -2.832], [3.076, 3.552, -2.832], [6.152, 5.327, -2.209], [1.538, 7.991, -2.209], [0.0, 0.0, -2.209], [1.538, 2.664, -2.209], [3.076, 5.327, -2.209], [4.614, 7.991, -2.209], [3.076, 10.655, -2.209], [4.614, 2.664, -2.209], [6.152, 5.327, -0.315], [1.538, 7.991, -0.315], [0.0, 0.0, -0.315], [1.538, 2.664, -0.315], [3.076, 5.327, -0.315], [4.614, 7.991, -0.315], [3.076, 10.655, -0.315], [4.614, 2.664, -0.315], [4.614, 6.215, 0.315], [0.0, 8.879, 0.315], [4.614, 0.888, 0.315], [0.0, 3.552, 0.315], [1.538, 6.215, 0.315], [3.076, 8.879, 0.315], [1.538, 0.888, 0.315], [3.076, 3.552, 0.315], [4.614, 6.215, 2.203], [0.0, 8.879, 2.203], [4.614, 0.888, 2.203], [0.0, 3.552, 2.203], [1.538, 6.215, 2.203], [3.076, 8.879, 2.203], [1.538, 0.888, 2.203], [3.076, 3.552, 2.203], [3.076, 7.103, 2.826], [4.614, 9.767, 2.826], [3.076, 1.776, 2.826], [4.614, 4.44, 2.826], [0.0, 7.103, 2.826], [1.538, 9.767, 2.826], [0.0, 1.776, 2.826], [1.538, 4.44, 2.826], [3.076, 7.102, 4.716], [4.612, 9.765, 4.716], [3.074, 1.774, 4.716], [4.614, 4.438, 4.716], [0.0, 7.101, 4.716], [1.536, 9.766, 4.716], [-0.002, 1.774, 4.716], [1.538, 4.438, 4.716], [4.614, 6.213, 5.357], [-0.001, 8.877, 5.355], [4.611, 0.886, 5.357], [0.0, 3.55, 5.356], [1.538, 6.214, 5.357], [3.074, 8.877, 5.355], [1.535, 0.887, 5.357], [3.075, 3.549, 5.355], [4.616, 6.214, 7.229], [1.54, 6.215, 7.229], [-0.004, 8.875, 7.229], [4.61, 0.886, 7.229], [1.534, 0.888, 7.23], [3.073, 8.874, 7.229], [0.0, 3.547, 7.229], [3.077, 3.547, 7.229], [3.079, 5.323, 7.862], [1.535, 7.99, 7.864], [4.614, 2.66, 7.865], [4.611, 7.988, 7.864], [0.004, 5.323, 7.862], [1.539, 2.662, 7.865], [6.147, -0.004, 7.863], [3.07, -0.004, 7.863], [3.089, 5.334, 9.741], [0.013, 5.334, 9.741], [3.064, 0.008, 9.743], [6.14, 0.008, 9.743], [4.62, 7.985, 9.749], [1.545, 7.985, 9.749], [4.609, 2.656, 9.751], [1.534, 2.656, 9.751], [4.636, 6.219, 10.392], [1.561, 6.219, 10.392], [4.592, 0.892, 10.395], [1.516, 0.892, 10.395], [3.075, 8.873, 10.398], [6.15, 8.873, 10.398], [0.003, 3.545, 10.4], [3.079, 3.545, 10.4], [1.558, 4.469, 12.059], [4.634, 4.469, 12.058], [4.594, 9.794, 12.06], [1.519, 9.794, 12.06], [3.169, 7.069, 12.196], [0.093, 7.069, 12.196], [6.061, 1.739, 12.205], [2.985, 1.739, 12.205], [2.375, 8.527, 14.276], [5.451, 8.527, 14.276], [0.734, 3.197, 14.282], [3.81, 3.197, 14.282], [2.341, 5.461, 14.951], [3.839, 0.135, 14.956], [5.417, 5.461, 14.951], [0.763, 0.135, 14.956], [2.3, 2.342, 16.324], [3.881, 7.673, 16.32], [5.376, 2.342, 16.324], [0.806, 7.673, 16.32], [2.315, 9.696, 17.331], [3.861, 4.37, 17.323], [5.39, 9.696, 17.331], [0.785, 4.37, 17.323], [2.34, 6.343, 18.409], [3.838, 1.016, 18.416], [5.416, 6.343, 18.409], [0.762, 1.016, 18.416], [2.324, 3.252, 19.751], [3.849, 8.573, 19.754], [5.4, 3.252, 19.751], [0.773, 8.573, 19.754]]}, "structure_relaxed_in_r2scan": {"lattice_angstrom": [[6.152, 0.0, 0.0], [0.0, 10.655, 0.0], [0.039, 0.639, 35.169]], "species": ["Pd", "Pd", "Pd", "Pd", "Hf", "Hf", "Hf", "Hf", "Hf", "Hf", "Hf", "Hf", "Si", "Si", "Si", "Si", "Si", "Si", "Si", "Si", "C", "C", "C", "C", "C", "C", "C", "C", "Si", "Si", "Si", "Si", "Si", "Si", "Si", "Si", "C", "C", "C", "C", "C", "C", "C", "C", "Si", "Si", "Si", "Si", "Si", "Si", "Si", "Si", "C", "C", "C", "C", "C", "C", "C", "C", "Si", "Si", "Si", "Si", "Si", "Si", "Si", "Si", "C", "C", "C", "C", "C", "C", "C", "C", "Si", "Si", "Si", "Si", "Si", "Si", "Si", "Si", "C", "C", "C", "C", "C", "C", "C", "C", "Si", "Si", "Si", "Si", "Si", "Si", "Si", "Si", "C", "C", "C", "C", "C", "C", "C", "C", "Si", "Si", "Si", "Si", "Si", "Si", "Si", "Si", "C", "C", "C", "C", "C", "C", "C", "C", "Si", "Si", "Si", "Si", "Si", "Si", "Si", "Si", "C", "C", "C", "C", "C", "C", "C", "C", "Si", "Si", "Si", "Si", "Si", "Si", "Si", "Si", "C", "C", "C", "C", "C", "C", "C", "C", "Hf", "Hf", "Hf", "Hf", "Hf", "Hf", "Hf", "Hf", "Pd", "Pd", "Pd", "Pd", "Hf", "Hf", "Hf", "Hf", "Hf", "Hf", "Hf", "Hf", "Pd", "Pd", "Pd", "Pd", "Hf", "Hf", "Hf", "Hf", "Hf", "Hf", "Hf", "Hf"], "cartesian_positions_angstrom": [[2.268, 10.116, -14.659], [5.344, 10.116, -14.659], [0.756, 4.793, -14.665], [3.832, 4.793, -14.665], [1.676, 6.284, -12.662], [4.752, 6.284, -12.662], [4.481, 0.956, -12.638], [1.405, 0.956, -12.638], [3.025, 3.494, -12.411], [6.1, 3.494, -12.411], [0.052, 8.822, -12.41], [3.128, 8.822, -12.41], [0.034, 5.356, -10.422], [3.041, 0.025, -10.417], [3.11, 5.356, -10.422], [6.116, 0.025, -10.417], [1.561, 7.953, -10.356], [4.637, 7.953, -10.356], [4.591, 2.63, -10.354], [1.515, 2.63, -10.354], [0.017, 8.881, -9.781], [3.093, 8.881, -9.781], [3.059, 3.557, -9.78], [6.135, 3.557, -9.78], [4.583, 0.874, -9.732], [4.643, 6.201, -9.729], [1.507, 0.874, -9.732], [1.568, 6.201, -9.729], [0.009, 8.882, -7.883], [3.084, 8.882, -7.883], [3.067, 3.557, -7.882], [6.144, 3.557, -7.882], [4.602, 0.886, -7.859], [1.526, 0.887, -7.859], [1.55, 6.214, -7.858], [4.625, 6.213, -7.858], [0.01, 7.11, -7.248], [3.086, 7.11, -7.248], [4.619, 9.765, -7.251], [1.532, 4.439, -7.249], [6.141, 1.783, -7.249], [1.544, 9.766, -7.252], [4.608, 4.438, -7.249], [3.066, 1.783, -7.249], [3.079, 7.107, -5.352], [4.616, 9.766, -5.354], [3.072, 1.779, -5.353], [4.612, 4.439, -5.352], [0.004, 7.107, -5.352], [1.54, 9.766, -5.354], [-0.004, 1.779, -5.353], [1.536, 4.439, -5.352], [4.616, 6.216, -4.722], [0.002, 8.88, -4.72], [4.611, 0.888, -4.723], [-0.002, 3.552, -4.72], [1.54, 6.215, -4.722], [3.077, 8.88, -4.72], [1.535, 0.887, -4.723], [3.074, 3.552, -4.72], [4.614, 6.215, -2.832], [0.0, 8.879, -2.832], [4.614, 0.888, -2.832], [0.0, 3.552, -2.832], [1.538, 6.215, -2.832], [3.076, 8.879, -2.832], [1.538, 0.888, -2.832], [3.076, 3.552, -2.832], [6.152, 5.327, -2.209], [1.538, 7.991, -2.209], [0.0, 0.0, -2.209], [1.538, 2.664, -2.209], [3.076, 5.327, -2.209], [4.614, 7.991, -2.209], [3.076, 10.655, -2.209], [4.614, 2.664, -2.209], [6.152, 5.327, -0.315], [1.538, 7.991, -0.315], [0.0, 0.0, -0.315], [1.538, 2.664, -0.315], [3.076, 5.327, -0.315], [4.614, 7.991, -0.315], [3.076, 10.655, -0.315], [4.614, 2.664, -0.315], [4.614, 6.215, 0.315], [0.0, 8.879, 0.315], [4.614, 0.888, 0.315], [0.0, 3.552, 0.315], [1.538, 6.215, 0.315], [3.076, 8.879, 0.315], [1.538, 0.888, 0.315], [3.076, 3.552, 0.315], [4.614, 6.215, 2.203], [0.0, 8.879, 2.203], [4.614, 0.888, 2.203], [0.0, 3.552, 2.203], [1.538, 6.215, 2.203], [3.076, 8.879, 2.203], [1.538, 0.888, 2.203], [3.076, 3.552, 2.203], [3.076, 7.103, 2.826], [4.614, 9.767, 2.826], [3.076, 1.776, 2.826], [4.614, 4.44, 2.826], [0.0, 7.103, 2.826], [1.538, 9.767, 2.826], [0.0, 1.776, 2.826], [1.538, 4.44, 2.826], [3.077, 7.101, 4.719], [4.613, 9.764, 4.719], [3.075, 1.774, 4.719], [4.614, 4.437, 4.719], [0.001, 7.1, 4.719], [1.538, 9.764, 4.719], [-0.001, 1.773, 4.719], [1.538, 4.437, 4.719], [4.615, 6.211, 5.354], [-0.0, 8.875, 5.353], [4.612, 0.884, 5.354], [0.0, 3.548, 5.354], [1.54, 6.211, 5.354], [3.076, 8.876, 5.353], [1.536, 0.884, 5.354], [3.076, 3.548, 5.354], [4.618, 6.21, 7.239], [1.542, 6.211, 7.239], [-0.002, 8.874, 7.239], [4.609, 0.883, 7.24], [1.533, 0.884, 7.24], [3.075, 8.874, 7.239], [0.001, 3.546, 7.239], [3.077, 3.546, 7.239], [3.081, 5.32, 7.864], [1.537, 7.986, 7.862], [4.614, 2.657, 7.862], [4.612, 7.985, 7.862], [0.006, 5.32, 7.864], [1.539, 2.658, 7.862], [6.146, -0.007, 7.865], [3.069, -0.007, 7.865], [3.092, 5.331, 9.755], [0.016, 5.331, 9.755], [3.06, 0.004, 9.756], [6.135, 0.004, 9.756], [4.62, 7.987, 9.751], [1.544, 7.987, 9.751], [4.607, 2.659, 9.752], [1.531, 2.659, 9.752], [4.637, 6.222, 10.392], [1.562, 6.222, 10.392], [4.59, 0.895, 10.394], [1.514, 0.895, 10.394], [3.074, 8.868, 10.397], [6.15, 8.868, 10.397], [0.001, 3.54, 10.399], [3.077, 3.54, 10.399], [1.576, 4.49, 12.062], [4.652, 4.49, 12.062], [4.575, 9.815, 12.062], [1.499, 9.815, 12.062], [3.159, 7.067, 12.18], [0.083, 7.067, 12.18], [6.067, 1.738, 12.187], [2.991, 1.738, 12.187], [2.398, 8.58, 14.268], [5.473, 8.58, 14.268], [0.709, 3.246, 14.269], [3.784, 3.246, 14.269], [2.307, 5.521, 14.979], [3.876, 0.193, 14.986], [5.383, 5.521, 14.979], [0.8, 0.193, 14.986], [2.326, 2.394, 16.372], [3.856, 7.72, 16.368], [5.402, 2.394, 16.372], [0.78, 7.72, 16.368], [2.318, 9.704, 17.38], [3.862, 4.383, 17.368], [5.394, 9.704, 17.38], [0.786, 4.383, 17.368], [2.307, 6.348, 18.449], [3.872, 1.019, 18.451], [5.383, 6.348, 18.449], [0.797, 1.019, 18.451], [2.344, 3.191, 19.81], [3.834, 8.518, 19.808], [5.42, 3.191, 19.81], [0.758, 8.518, 19.808]]}}], "notes_on_the_results": {"notes": ["the search could add or remove atoms at the chemical potentials given, as if from a reservoir, and the interface energy includes what that gained; had the two crystals been their only source, with pure elements left over, the same cells would give 1.58 J/m², or less if those elements reacted in turn"]}, "run_times": ["structure search with the learned potential PET-MAD (188 atoms): 1,195 s on 16 vCPUs (AMD EPYC).", "r²SCAN relaxation in our DFT code (188 atoms): 223 s on 16 vCPUs (AMD EPYC).", "r²SCAN single point in our DFT code (188 atoms): 1,554 s on 16 vCPUs (AMD EPYC)."]}